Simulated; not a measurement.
{"material": "amorphous Si₃₈Al₃₇Ca₂₅ oxide", "nominal_atomic_percent": {"Al": 14.42, "Ca": 9.75, "O": 61.01, "Si": 14.81}, "how_its_cells_were_made": "The learned potential PET-MAD-S 1.6 cooled 6 melts of about 100 atoms (starting temperature 4100 to 4300 K) at 90 to 94 K/ps, with its pressure corrected to DFT's, to 45% of their starting temperature, and then to 300 K in a few ps. VASP, in r²SCAN+rVV10 without spin, then relaxed each glass's atoms and volume at 0 K. Springs kept the hot anions from pairing. So fast a quench leaves more disorder than a real glass has, and the composition may really crystallise or unmix.", "cell": "Number 5 of 6. One cell's values scatter about the glass's.", "atoms_in_the_cell": {"Al": 14, "Ca": 9, "O": 60, "Si": 15}, "structure": {"method": "A learned potential's quench, last relaxed in r²SCAN+rVV10 by our DFT code.", "cubic_cell_side_angstrom": 11.109, "positions_angstrom": {"Al": [[7.97, 5.84, 10.22], [10.56, 4.72, 3.71], [3.33, 5.84, 6.86], [3.69, 8.58, 8.51], [8.63, 6.8, 4.2], [6.95, 10.49, 6.01], [10.41, 4.27, 0.83], [9.52, 8.45, 6.5], [3.89, 1.18, 2.07], [1.18, 6.29, 1.58], [3.77, 6.16, 3.6], [9.66, 7.47, 1.01], [3.77, 8.15, 1.9], [8.31, 10.45, 0.39]], "Ca": [[6.31, 7.78, 7.48], [0.49, 9.85, 0.02], [6.83, 6.27, 1.86], [0.96, 7.06, 5.12], [9.66, 0.13, 7.76], [0.41, 6.12, 9.52], [9.74, 9.67, 3.22], [8.0, 2.92, 4.58], [3.12, 1.82, 4.98]], "O": [[4.05, 7.31, 7.36], [3.27, 1.15, 0.44], [7.28, 0.26, 4.49], [1.39, 9.42, 4.18], [5.2, 8.37, 9.47], [0.33, 4.49, 5.24], [3.03, 5.91, 5.11], [8.82, 2.23, 8.67], [0.33, 10.26, 8.83], [6.53, 3.29, 2.15], [7.46, 2.19, 11.0], [0.86, 5.01, 0.43], [10.54, 10.05, 5.93], [9.22, 0.42, 10.42], [6.52, 9.35, 3.04], [0.39, 6.11, 3.13], [1.67, 9.06, 6.67], [6.86, 7.07, 4.29], [3.91, 2.76, 2.88], [4.11, 4.43, 7.51], [2.77, 0.4, 3.18], [2.01, 8.23, 9.11], [6.24, 0.28, 7.28], [6.75, 9.92, 10.98], [2.85, 6.64, 2.13], [8.2, 9.59, 6.88], [7.36, 7.39, 10.87], [1.59, 0.53, 5.72], [4.09, 1.69, 7.16], [5.84, 9.16, 5.57], [5.8, 3.12, 4.67], [3.04, 2.74, 9.33], [9.87, 7.86, 4.87], [10.75, 7.93, 7.77], [9.35, 5.68, 8.98], [5.04, 5.16, 3.03], [9.33, 5.79, 0.44], [2.61, 9.39, 1.72], [4.46, 7.86, 3.58], [5.49, 0.57, 2.4], [9.98, 3.05, 10.81], [10.82, 3.69, 7.71], [9.47, 9.17, 0.59], [8.79, 7.46, 2.53], [4.97, 3.05, 0.03], [1.54, 5.59, 7.34], [9.34, 1.95, 6.2], [6.98, 5.9, 8.61], [4.97, 1.0, 9.5], [6.93, 4.78, 0.07], [0.36, 10.65, 2.15], [10.32, 3.62, 2.43], [2.06, 3.1, 6.76], [3.91, 10.22, 7.96], [0.34, 7.58, 0.69], [8.36, 4.26, 6.94], [5.18, 7.93, 0.94], [8.91, 5.1, 4.2], [8.14, 11.09, 2.05], [8.42, 6.93, 6.71]], "Si": [[5.92, 8.37, 4.18], [4.82, 0.43, 7.98], [9.35, 3.04, 7.36], [8.32, 5.69, 7.72], [5.29, 3.55, 3.24], [6.11, 8.46, 10.81], [8.91, 2.01, 10.3], [4.02, 1.96, 10.39], [0.87, 4.21, 6.71], [0.89, 8.94, 8.13], [3.38, 3.04, 7.77], [1.03, 10.19, 5.64], [6.8, 10.97, 2.96], [1.77, 10.3, 2.8], [6.48, 3.31, 0.5]]}}, "density": {"method": "The volume that VASP's r²SCAN+rVV10 gave after the learned potential's quench.", "known_error": "It was 4% from the measured density (root mean square) in 45 oxide glasses and dense films.", "g_per_cm3": 2.57}, "thermal_conductivity": {"method": "Calculated by the harmonic theory of Allen and Feldman, in r²SCAN+rVV10 without spin, by our plane-wave PAW DFT code. That relaxed the cell's atoms again at its volume, to 0.003 eV/Å, and found its force constants by perturbation theory, at 500 eV and Γ. They were interpolated to 4×4×4 wavevectors, with the long-ranged forces of the Born charges. A mode's diffusivity sums its couplings to the others by the heat flux, and we gave that sum's delta function a Gaussian's standard deviation of 1.4 meV, which is four spacings of the lower half of the modes. The modes have Bose–Einstein statistics, and the structure is frozen at every temperature. Anharmonicity, the long free paths of sound waves, any electrons' heat and a film's interfaces are left out.", "known_error": "It usually reads low, and it failed its check on films. For about 55 bulk oxide glasses at room temperature, it gave a median 0.8 of the measured value, and 0.65 to 1.1 for eight in ten. About a quarter of those were measured as diffusivities, which we multiplied by our own heat capacities. For 19 oxide and nitride films the median was 0.8 too, but that range was 0.5 to 1.6, and it predicted the changes between one laboratory's films no better than assuming none. In–Zn and In–Ga–Zn oxides read 0.45 to 0.75, and no oxide of Hf or Zr could be checked. Other temperatures are nearly unchecked, and the cold values can be much lower still, as Si₃N₄'s was at 100 K.", "at_300_k_w_per_m_k": 0.918, "along_x_y_and_z_at_300_k_w_per_m_k": [0.926, 0.83, 0.998], "by_temperature_w_per_m_k": {"100 K": 0.459, "150 K": 0.64, "200 K": 0.765, "250 K": 0.853, "300 K": 0.918, "400 K": 1.0, "500 K": 1.05, "600 K": 1.09}}, "dielectric_response": {"method": "Perturbation theory in r²SCAN+rVV10 by our DFT code, on a shifted 2×2×2 mesh, with the ions' part from the harmonic modes at Γ. One soft mode can dominate that part in a cell.", "known_error": "These weren't themselves checked against measurements. In 356 oxide cells both constants were a median 2% above those of a method in VASP, whose static constant erred by about 25% against measured oxides. That one was 1.6 to 1.8 times too high for five of nine films with much La or Zr, and only 0.4 to 0.6 of the four highest measured constants, those of Nb₂O₅, SrTa₂O₆, LaLuO₃ and a bismuth borate.", "electronic_dielectric_constant": 2.46, "static_dielectric_constant": 7.37, "mean_born_charges_e": {"Al": 2.57, "Ca": 2.34, "O": -1.71, "Si": 3.03}}, "run_times": ["r²SCAN+rVV10 relaxation, perturbation theory with a field and Allen–Feldman sums in our DFT code (98 atoms): 366 s on 16 vCPUs (AMD EPYC)."]}